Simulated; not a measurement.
{"conductor": "CoAl (CsCl type)", "space_group": "Pm-3m (221)", "shape": "a free-standing (110) film", "atoms_in_the_bare_cut's_repeat": "Al7Co7", "nominal_thickness_nm_at_PBEsol's_lattice": 1.4, "series": ["The (110) films of CoAl (CsCl type)"], "about": "The ballistic conductance counts the channels that are open along the current, with the atoms at rest. It's the most that this perfect periodic structure could pass, with ideal contacts, and isn't a resistivity: a real line conducts far less once it's longer than a mean free path, and roughness can scatter its surface's states most.", "method": "Plane-wave PAW DFT in VASP, in PBEsol, r²SCAN and RPBE, at 450 eV, with the datasets Al and Co, about 15 Å of vacuum and no dipole correction. The structure is PBEsol's, and in r²SCAN and RPBE it's scaled evenly to that method's own bulk volume, without being relaxed again. The self-consistent run, which gives the work function, has a Gaussian smearing of 0.06 eV, and k-points that span 60 Å or more. In its fixed potential we took the bands and their slopes at 1432 k-points in PBEsol, on a mesh that is 3 times as fine near the Fermi level. Our own script then continued each level linearly across its cell of that mesh, found the chemical potential at 300 K, and averaged the number of open channels over the electrons' energies. The bulk's values are calculated likewise, along the same direction. The nominal thickness is that of a layer that holds the conductor's atoms at the bulk's mean volume for an atom. The excess energy is at 0 K, over as much of the bulk crystal as its atoms make. 1 fΩ m² is 10⁻¹⁵ Ω m², and one quantum is 77.5 µS.", "structure_found_by": "It's a flat cut through the crystal. It keeps PBEsol's bulk lattice along its plane, in the shortest repeat. PBEsol relaxed all its atoms, both as cut and from a shaken start with no symmetry. The shaken one ended no lower, to within 6 meV, so PBEsol then relaxed the other. Longer repeats and other packings weren't searched, so it needn't be the lowest form, and a real film might reconstruct or break up. PBEsol's relaxation has 0.1 eV of smearing, and k-points that span 40 Å or more. With those it also tried a start with parallel moments and one with mixed signs. No moment of 0.1 μB stayed that lowers the cell by 3 meV, so the final runs start with no spin.", "tests": "Our sums gave free electrons' exact conductance within 1% in one, two and three dimensions, but they can miscount at a node or a small gap, usually upwards, unless the mesh there is very fine. Several metals' bulk conductances are within about 1% of those that a second code, our DFT code, gave by another method, and CoSi's and CuAl2's within 3%. A finer mesh moved most tested bulks' by at most about 1%. In seven films, of Cu, Ru, Mo, NiAl, MoP, CoSi and NbAs, a cutoff of 600 eV, 5 Å more vacuum, denser k-points or a finer mesh for the bands moved r²SCAN's conductance by at most 1.1%, its excess energy by 0.4% and its work function by 0.03 eV (0.7%). ", "lab_check": "The conductance hasn't been checked against measurements. The work functions missed our check, on 24 clean faces of ten elements, in films of 1.5 nm or more, against Derry, Kern and Worth's recommended values (as arXiv:1902.07811 quotes them). On average r²SCAN's were 0.28 eV (5.9%) off, PBEsol's 0.20 eV (4.2%) and RPBE's 0.41 eV (8.7%), mostly too low, where our mark was 5%. Their changes between faces were 38 to 43% off, against a mark of 35%, though about 89% had the right sign.", "results": {"PBEsol": {"ballistic_conductance_along": {"[001]": {"in_quanta_of_2e2_over_h_per_nm_of_width": 11.1, "per_area_of_the_cross_section_per_fOhm_m2": 0.617, "the_bulk's_per_fOhm_m2": 0.486, "over_the_bulk's": 1.27, "quanta_with_the_chemical_potential_shifted_by_eV": {"-0.2": 12.9, "-0.1": 12.4, "+0.1": 11.2, "+0.2": 11.3}, "conductivity_over_the_bulk's_if_all_states_had_one_lifetime": 0.958}, "[1-10]": {"in_quanta_of_2e2_over_h_per_nm_of_width": 6.96, "per_area_of_the_cross_section_per_fOhm_m2": 0.386, "the_bulk's_per_fOhm_m2": 0.436, "over_the_bulk's": 0.885, "quanta_with_the_chemical_potential_shifted_by_eV": {"-0.2": 8.66, "-0.1": 7.83, "+0.1": 7.57, "+0.2": 10.3}, "conductivity_over_the_bulk's_if_all_states_had_one_lifetime": 0.754}}, "density_of_states_at_the_chemical_potential_per_eV_and_atom_of_the_conductor": 0.435, "the_bulk's_density_of_states": 0.343, "work_function_eV": 4.95, "excess_energy_eV_per_atom": 0.242, "excess_energy_per_nominal_surface_J_m2": 2.41}, "r²SCAN": {"lengths_scaled_by": 0.9994, "ballistic_conductance_along": {"[001]": {"in_quanta_of_2e2_over_h_per_nm_of_width": 10.8, "per_area_of_the_cross_section_per_fOhm_m2": 0.601, "the_bulk's_per_fOhm_m2": 0.416, "over_the_bulk's": 1.44, "quanta_with_the_chemical_potential_shifted_by_eV": {"-0.2": 11.8, "-0.1": 11.8, "+0.1": 10.0, "+0.2": 10.5}, "conductivity_over_the_bulk's_if_all_states_had_one_lifetime": 1.05}, "[1-10]": {"in_quanta_of_2e2_over_h_per_nm_of_width": 6.71, "per_area_of_the_cross_section_per_fOhm_m2": 0.372, "the_bulk's_per_fOhm_m2": 0.379, "over_the_bulk's": 0.982, "quanta_with_the_chemical_potential_shifted_by_eV": {"-0.2": 8.21, "-0.1": 7.84, "+0.1": 6.28, "+0.2": 7.45}, "conductivity_over_the_bulk's_if_all_states_had_one_lifetime": 0.828}}, "density_of_states_at_the_chemical_potential_per_eV_and_atom_of_the_conductor": 0.46, "the_bulk's_density_of_states": 0.299, "work_function_eV": 4.91, "excess_energy_eV_per_atom": 0.244, "excess_energy_per_nominal_surface_J_m2": 2.43}, "RPBE": {"lengths_scaled_by": 1.0172, "ballistic_conductance_along": {"[001]": {"in_quanta_of_2e2_over_h_per_nm_of_width": 10.9, "per_area_of_the_cross_section_per_fOhm_m2": 0.592, "the_bulk's_per_fOhm_m2": 0.467, "over_the_bulk's": 1.27, "quanta_with_the_chemical_potential_shifted_by_eV": {"-0.2": 12.4, "-0.1": 12.1, "+0.1": 10.9, "+0.2": 11.0}, "conductivity_over_the_bulk's_if_all_states_had_one_lifetime": 0.948}, "[1-10]": {"in_quanta_of_2e2_over_h_per_nm_of_width": 6.82, "per_area_of_the_cross_section_per_fOhm_m2": 0.372, "the_bulk's_per_fOhm_m2": 0.419, "over_the_bulk's": 0.887, "quanta_with_the_chemical_potential_shifted_by_eV": {"-0.2": 8.59, "-0.1": 7.88, "+0.1": 7.41, "+0.2": 10.3}, "conductivity_over_the_bulk's_if_all_states_had_one_lifetime": 0.756}}, "density_of_states_at_the_chemical_potential_per_eV_and_atom_of_the_conductor": 0.478, "the_bulk's_density_of_states": 0.374, "work_function_eV": 4.73, "excess_energy_eV_per_atom": 0.204, "excess_energy_per_nominal_surface_J_m2": 1.96}}, "agreement_on_the_conductance_per_area": {"[001]": {"range_across_methods_as_percent_of_their_mean": 4, "it_is": "above the bulk's in every method"}, "[1-10]": {"range_across_methods_as_percent_of_their_mean": 4, "it_is": "within 3% of the bulk's in at least one method"}}, "inside_the_film": {"about": "In PBEsol. The shares of the conductance along [001] weigh each state by its projections on the atoms' spheres, which favour d orbitals.", "layers": 7, "spacings_of_the_top_layers_in_the_bulk_and_here_A": [[1.996, 2.013], [1.996, 1.989], [1.996, 1.995]], "percent_of_the_conductance_by_layer_from_the_top": [["AlCo", 24.8], ["AlCo", 12.6], ["AlCo", 8.9], ["AlCo", 7.5], ["AlCo", 8.9], ["AlCo", 12.6], ["AlCo", 24.8]]}, "structure_in_PBEsol": {"repeat_A": [[2.8232, 0.0, 0.0], [0.0, 3.9926, 0.0]], "currents'_directions": {"[001]": [1.0, 0.0, 0.0], "[1-10]": [0.0, 1.0, 0.0]}, "atoms_A": [["Al", 1.412, 1.996, 7.406], ["Co", 0.0, 0.0, 7.6], ["Al", 1.412, 0.0, 9.505], ["Co", 0.0, 1.996, 9.526], ["Al", 1.412, 1.996, 11.496], ["Co", 0.0, 0.0, 11.514], ["Al", 1.412, 0.0, 13.5], ["Co", 0.0, 1.996, 13.5], ["Al", 1.412, 1.996, 15.504], ["Co", 0.0, 0.0, 15.486], ["Al", 1.412, 0.0, 17.495], ["Co", 0.0, 1.996, 17.474], ["Al", 1.412, 1.996, 19.594], ["Co", 0.0, 0.0, 19.4]]}, "run_times": ["PBEsol relaxation of a bulk crystal, in VASP (2 atoms): 5 s on 16 vCPUs (AMD EPYC).", "PBEsol bands of a bulk crystal, in VASP (2 atoms): 82 s on 16 vCPUs (AMD EPYC).", "r²SCAN relaxation of a bulk crystal, in VASP, 2 runs (2 atoms): 16 to 30 s each on 16 vCPUs (AMD EPYC).", "r²SCAN bands of a bulk crystal, in VASP (2 atoms): 194 s on 16 vCPUs (AMD EPYC).", "RPBE relaxation of a bulk crystal, in VASP, 2 runs (2 atoms): 6 to 12 s each on 16 vCPUs (AMD EPYC).", "RPBE bands of a bulk crystal, in VASP (2 atoms): 70 s on 16 vCPUs (AMD EPYC).", "PBEsol relaxation of a film, in VASP, 3 runs (14 atoms): 120 to 582 s each on 16 vCPUs (AMD EPYC).", "PBEsol single point of a film, in VASP, 2 runs (14 atoms): 337 to 403 s each on 16 vCPUs (AMD EPYC, Intel Xeon).", "PBEsol bands of a film, in VASP (14 atoms): 2,576 s on 16 vCPUs (Intel Xeon).", "PBEsol single point of a bulk crystal, in VASP (2 atoms): 19 s on 16 vCPUs (AMD EPYC).", "r²SCAN bands of a film, in VASP (14 atoms): 6,576 s on 16 vCPUs (Intel Xeon).", "r²SCAN single point of a bulk crystal, in VASP (2 atoms): 67 s on 16 vCPUs (AMD EPYC).", "RPBE bands of a film, in VASP (14 atoms): 2,815 s on 16 vCPUs (Intel Xeon).", "RPBE single point of a bulk crystal, in VASP (2 atoms): 67 s on 16 vCPUs (AMD EPYC)."]}